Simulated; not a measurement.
{"formula": "ScPtP", "space_group": "Pnma", "property": "surface energy and work function", "of": {"face": "(2 1 0)", "termination": "P, with Sc at 0.12 Å beneath it as cut"}, "method": {"name": "r²SCAN on a slab", "program": "dft", "known_error": "In our r²SCAN tests, work functions were 0.2 eV too low on average and up to 0.7 (37 faces of 16 crystals), and five elements' mean surface energies within 21% of measurement; compounds' are untested."}, "notes": ["The surface stress is rough: in our test on one face of a metal, it went from 0.8 to 1.9 N/m with the mesh and the thickness.", "The slab is bare and stoichiometric. A learned potential (PET-OMat) chose its cut and starting positions, from which r²SCAN relaxed it. A reconstruction may have been missed, and no other thickness was tried.", "The values leave out spin–orbit coupling."], "structure": {"cell": {"a": 6.677, "b": 3.829, "c": 7.411}, "sites": [["Sc", "4c", 0.0319, 0.25, 0.1818], ["Pt", "4c", 0.1557, 0.25, 0.5595], ["P", "4c", 0.2424, 0.25, 0.8742]], "relaxed_in": "r²SCAN", "starting_structure": "a calculated one from the Materials Project", "slab": {"atoms": 60, "thickness_A": 12.6, "surface_cell": {"a": 7.41, "b": 10.16, "gamma": 90.0}}}, "values": {"surface_energy_J_per_m2": 0.98, "work_function_eV": 3.96, "tensile_surface_stress_averaged_over_directions_N_per_m": 2.0, "outer_atoms_move_out_from_slab_middle_A": {"P": 0.07}}, "ground_state": {"method": "r²SCAN", "program": "dft", "energy_above_hull_meV_per_atom": 0, "magnetic_order": "none"}, "notes_on_the_results": {"notes": ["The cut breaks 15.9 Sc–Pt (2.97 to 3.08 Å), 10.6 Pt–P (2.45 to 2.80 Å), 10.6 Sc–P (2.68 to 2.82 Å), 8.0 Sc–Sc (3.33 to 3.49 Å) and 2.7 Pt–Pt (2.96 Å) bonds per nm², for the two new faces together."]}, "run_times": {"this_property": ["The learned potential PET-OMat, first guess at the structure, which DFT may not use (12 atoms): 8 s on 4 vCPUs (AMD EPYC).", "The learned potential PET-OMat, screening and relaxations of candidate slabs, 3 runs (at most 112 atoms): from 45 s (1 face) to 3.2 min (13 faces) on 16 vCPUs, summing to 4.8 min.", "r²SCAN relaxation in a fixed cell, 3 runs (cell with vacuum): from 32 s (24 atoms, 60 k-points, 5 steps) to 60 s (60 atoms, 20 k-points, 6 steps) on 16 vCPUs (AMD EPYC), summing to 2.3 min.", "r²SCAN single point, 6 runs: from 15 s (12 atoms, 1,215 k-points) to 88 s (60 atoms, 48 k-points, cell with vacuum) on 16 vCPUs (AMD EPYC), summing to 3.8 min.", "Together these used 2.9 vCPU-hours.", "These runs were for 3 cuts of its faces together."]}}